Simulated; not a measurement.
{"formula": "C7H8N2O8", "space_group": "P-1", "property": "effective masses", "method": {"name": "r²SCAN+rVV10 without spin–orbit coupling or phonons, as the bare bands' conductivity masses, averaged over each edge's carriers at 300 K", "program": "The DFT code and BoltzTraP2 26.3.1"}, "notes": ["A carrier's mass is the harmonic mean over directions.", "The distance to the next band is the least at one k-point, among the states within 0.1 eV of the edge.", "Values are capped at 50 mₑ. A heavier mass is only rough, and the interpolation's noise can make it far too light.", "Coordinates of k are in the reciprocal axes of the conventional cell.", "The remaining notes are on the crystal's structure and ground state.", "In a crystal of molecules, the gap in r²SCAN+rVV10 was typically 35 to 45% narrower than by G₀W₀ in our tests."], "values": {"electron_mass_mₑ": 6.5, "electron_masses_by_direction_mₑ": {"at 7° from b": 2.6, "at 7° from the normal to the bc plane": 14, "normal to the ab plane": "over 50"}, "electron_density_of_states_mass_mₑ": 6.0, "effective_density_of_conduction_states_at_300_K_per_cm3": 3.6e+20, "conduction_bottom_at": "Γ", "distance_to_the_next_conduction_band_eV": 0.18, "hole_mass_mₑ": 10, "hole_masses_by_direction_mₑ": {"at 11° from b": 5.2, "at 16° from [10−1]": 12, "at 34° from [111]": 48}, "hole_density_of_states_mass_mₑ": 13, "effective_density_of_valence_states_at_300_K_per_cm3": 1.1e+21, "valence_top_at": "near k = (0.3, 0.11, −0.15)", "distance_to_the_next_valence_band_eV": 0.0}, "structure": {"cell": {"a": 5.095, "b": 6.6, "c": 13.598, "alpha": 93.45, "beta": 91.92, "gamma": 103.39}, "sites": [["C", "2i", 0.0543, 0.2499, 0.4093], ["C", "2i", 0.0838, 0.6201, 0.1131], ["C", "2i", 0.1185, 0.2564, 0.3019], ["C", "2i", 0.1506, 0.4453, 0.1663], ["C", "2i", 0.2777, 0.1327, 0.2582], ["C", "2i", 0.3235, 0.3315, 0.1255], ["C", "2i", 0.3382, 0.9504, 0.3076], ["H", "2i", 0.1514, 0.1846, 0.8853], ["H", "2i", 0.2005, 0.9106, 0.9746], ["H", "2i", 0.2242, 0.8268, 0.5017], ["H", "2i", 0.2031, 0.4566, 0.6957], ["H", "2i", 0.3094, 0.3934, 0.5933], ["H", "2i", 0.3774, 0.9628, 0.8836], ["H", "2i", 0.414, 0.3662, 0.0557], ["H", "2i", 0.4332, 0.2602, 0.7011], ["O", "2i", 0.1126, 0.3098, 0.8495], ["O", "2i", 0.2005, 0.824, 0.5739], ["O", "2i", 0.21, 0.6863, 0.0421], ["O", "2i", 0.235, 0.3241, 0.4707], ["O", "2i", 0.2283, -0.0003, 0.9194], ["O", "2i", 0.2238, 0.8936, 0.3828], ["O", "2i", 0.3594, 0.4224, 0.6638], ["O", "2i", 0.4912, 0.1329, 0.7381], ["N", "2i", 0.0482, 0.407, 0.2541], ["N", "2i", 0.3795, 0.1729, 0.1707]], "relaxed_in": "r²SCAN+rVV10", "starting_structure": "a measured one from the Crystallography Open Database"}, "ground_state": {"method": "r²SCAN+rVV10", "program": "dft", "energy_above_hull_meV_per_atom": 161, "magnetic_order": "none"}, "notes_on_the_results": {"notes": ["Electrons, whose edge lies at Γ: 2.62 mₑ at 7° from b, 14.4 at 7° from the normal to the bc plane and 150 normal to the ab plane, with a harmonic mean of 6.54. Their density-of-states mass, with all bands and valleys, is 5.95 mₑ. At the edge's own wavevector, the next band lies 0.26 eV higher. Among the states within 0.1 eV of the edge, that vertical distance falls to about 0.18 eV.", "The remaining notes are on the crystal's structure and ground state.", "Its volume ends 6% smaller than in the measured structure from which it began. The calculation leaves out thermal and zero-point expansion."], "on_the_method": {"known_error": "We have no test on crystals of molecules or on bands as narrow as its electrons' and holes', whose masses depend strongly on the functional, and whose real carriers often hop as small polarons."}}, "run_times": {"this_property": ["r²SCAN+rVV10 single point with band energies, 5 runs (50 atoms, 24 k-points): from 6 s (bands at 1 k-point) to 43 s (bands at 320 k-points) on 16 vCPUs (AMD EPYC), summing to 2.0 min.", "BoltzTraP2, band interpolation and Boltzmann transport (50 atoms, 6 bands, 332 irreducible k-points): 3 s on 4 vCPUs (AMD EPYC).", "Together these used 33 vCPU-minutes."]}}